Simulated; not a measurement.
{"formula": "HgIn4As4Se", "space_group": "R3m", "property": "band gap", "method": {"name": "HSE06, without phonons or spin–orbit coupling, but for the values that name the coupling", "program": "dft"}, "notes": ["The change that spin–orbit coupling makes to the gap is from HSE06 made self-consistent with it.", "The gap with the coupling is the one to compare with measurement.", "In our tests on 16 gaps under 4 eV, HSE06 with the coupling was 0.2 eV narrower than measured on average, and it can be 1 eV narrower in an ionic crystal."], "caution": "Some of these results are doubtful; see the notes after them.", "values": {"band_gap_eV": 0.3, "gap_type": "direct", "valence_top_at": "Γ", "conduction_bottom_at": "Γ", "least_direct_gap_eV": 0.3, "band_gap_with_spin_orbit_eV": 0.17, "least_direct_gap_with_spin_orbit_eV": 0.17}, "structure": {"cell": {"a": 4.304, "c": 52.931}, "sites": [["Hg", "3a", 0, 0, 0], ["In", "3a", 0, 0, 0.1972], ["In", "3a", 0, 0, 0.3978], ["In", "3a", 0, 0, 0.5965], ["In", "3a", 0, 0, 0.7975], ["As", "3a", 0, 0, 0.0483], ["As", "3a", 0, 0, 0.2471], ["As", "3a", 0, 0, 0.4477], ["As", "3a", 0, 0, 0.8474], ["Se", "3a", 0, 0, 0.6458]], "relaxed_in": "r²SCAN+rVV10", "starting_structure": "a calculated one, made by putting other elements into a structure from the Materials Project or the Crystallography Open Database and relaxing it with the learned potential PET-OMat"}, "ground_state": {"method": "r²SCAN+rVV10", "program": "dft", "energy_above_hull_meV_per_atom": 10, "band_gap_eV": 0.0, "band_gap_with_spin_orbit_eV": 0.0, "magnetic_order": "none"}, "notes_on_the_results": {"notes": ["In so narrow a gap the coupling may have inverted the bands, which this calculation doesn't check.", "The remaining notes are on the crystal's structure and ground state.", "The ground state's bands, in r²SCAN+rVV10, touch or overlap only slightly, and that functional can close a real gap."], "on_the_method": {"known_error": "In our tests on 27 semiconductors to which it gave under 1 eV, HSE06 missed the measured gap by 0.2 eV on average."}}, "run_times": {"this_property": ["HSE06 single point, 2 runs (10 atoms): 19 s (49 k-points) and 31 s (64 k-points) on 16 vCPUs (AMD EPYC).", "HSE06 single point with band energies, 5 runs (10 atoms, bands at 3 k-points): from 44 s (49 k-points) to 62 s (64 k-points) on 16 vCPUs (AMD EPYC), summing to 4.2 min.", "HSE06+SOC single point with band energies, 4 runs (10 atoms, 49 k-points): from 3.5 min (bands at 1 k-point) to 4.5 min (bands at 3 k-points) on 32 vCPUs (AMD EPYC), summing to 17 min.", "Together these used 10 vCPU-hours."]}}